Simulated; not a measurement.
{"formula": "Rb2Ag2USe4", "space_group": "C2/m", "property": "effective masses", "method": {"name": "r²SCAN+rVV10 without spin–orbit coupling or phonons, as the bare bands' conductivity masses, averaged over each edge's carriers at 300 K", "program": "The DFT code and BoltzTraP2 26.3.1"}, "notes": ["A carrier's mass is the harmonic mean over directions.", "The distance to the next band is the least at one k-point, among the states within 0.1 eV of the edge.", "The moments are held in their order, which a real crystal may have lost at 300 K. Another order, even of nearly the same energy, can halve or double a heavy mass.", "Values are capped at 50 mₑ. A heavier mass is only rough, and the interpolation's noise can make it far too light.", "In reality an actinide's 5f bands are much changed by spin–orbit coupling and by correlation, which are left out, so the figures for any edge that is made of them are only a rough guide.", "The remaining notes are on the crystal's structure and ground state.", "A partly filled 5f shell has several states in r²SCAN, and a calculation can end in one that is up to 0.1 eV per atom above the lowest, with another gap and another ranking of the magnetic orders.", "The ground state's moments on uranium are the spins alone, without the orbital moments that spin–orbit coupling brings. The real moments on uranium, and their order, may be quite different, or they may vanish.", "r²SCAN puts the filled 5f levels of uranium too high and the empty ones too low, so the real gap may be much wider than r²SCAN's.", "r²SCAN+rVV10 can choose the wrong magnetic order, or give one to a crystal that really has none."], "caution": "Some of these results are doubtful; see the notes after them.", "values": {"electron_mass_mₑ": 8.4, "electron_masses_by_direction_mₑ": {"along b": 3.2, "along a": 25, "normal to the ab plane": "over 50"}, "electron_density_of_states_mass_mₑ": 7.4, "effective_density_of_conduction_states_at_300_K_per_cm3": 5.1e+20, "distance_to_the_next_conduction_band_of_its_spin_eV": 0.13, "hole_mass_mₑ": 2.1, "hole_masses_by_direction_mₑ": {"along b": 0.7, "at 25° from [101]": 47, "at 11° from [10−1]": "over 50"}, "hole_density_of_states_mass_mₑ": 4.1, "effective_density_of_valence_states_at_300_K_per_cm3": 2e+20, "distance_to_the_next_valence_band_of_its_spin_eV": 0.33}, "structure": {"cell": {"a": 15.422, "b": 4.264, "c": 8.097, "beta": 109.81}, "sites": [["Rb", "4i", 0.1341, 0, 0.5705], ["Ag", "4i", 0.3177, 0, 0.0165], ["U", "2a", 0, 0, 0], ["Se", "4i", 0.1923, 0, 0.1928], ["Se", "4i", 0.4889, 0, 0.2348]], "relaxed_in": "r²SCAN+rVV10", "starting_structure": "a calculated one from the Alexandria database"}, "ground_state": {"method": "r²SCAN+rVV10", "program": "dft", "energy_above_hull_meV_per_atom": 0, "magnetic_order": "antiferromagnetic"}, "notes_on_the_results": {"notes": ["Electrons: 3.19 mₑ along b, 24.8 along a and 330 normal to the ab plane, with a harmonic mean of 8.42. Their density-of-states mass, with all bands and valleys, is 7.42 mₑ. At the edge's own wavevector, the next band of its spin lies 0.22 eV higher. Among the states within 0.1 eV of the edge, that vertical distance falls to about 0.13 eV.", "Holes: 0.70 mₑ along b, 47.2 at 25° from [101] and 390 at 11° from [10−1], with a harmonic mean of 2.07. Their density-of-states mass, with all bands and valleys, is 4.06 mₑ. At the edge's own wavevector, the next band of its spin lies 0.43 eV lower. Among the states within 0.1 eV of the edge, that vertical distance falls to about 0.33 eV.", "The gap of these bands, 0.67 eV, is well under HSE06's, 1.95, so their edges may be other states than the real ones, or have other shapes.", "The magnetic cell is twice as large as the crystal's primitive cell. That folds the bands, so the next band can be the same one, brought from another wavevector."], "on_the_method": {"known_error": "We have no test on magnets or on bands as narrow as its electrons', whose masses depend strongly on the functional, and whose real carriers often hop as small polarons."}}, "run_times": {"this_property": ["r²SCAN+rVV10 single point with band energies, 5 runs (18 atoms, 80 k-points, spin-polarised): from 3.6 min (bands at 178 k-points) to 8.8 min (bands at 320 k-points) on 16 vCPUs, summing to 27 min.", "BoltzTraP2, band interpolation and Boltzmann transport (18 atoms, 10 bands, 361 irreducible k-points): 7 s on 4 vCPUs (Intel Xeon).", "Together these used 7.1 vCPU-hours."]}}